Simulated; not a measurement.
{"formula": "Cs2KFeCl6", "space_group": "Fm-3m", "property": "refractive index and optical absorption", "method": {"name": "r²SCAN+U+rVV10 by independent particles, moved to HSE06's gap, without excitons, local fields, phonons or spin–orbit coupling", "program": "dft", "known_error": "We have no test on magnets, and in our tests on 54 other crystals with direct gaps over 1.2 eV, it missed the refractive index measured below the gap by 3% on average."}, "notes": ["In a magnet one shift for all transitions is crude, and those within an ion's own shell, which colour many such crystals, are missing.", "The onsets share the error of HSE06's gap. In our tests on 44 magnetic insulators of 3d metals, HSE06 missed the measured gap, mostly an edge of absorption, by 0.7 eV on average, and was usually too wide.", "The remaining notes are on the crystal's structure and ground state.", "In our tests on five chlorides and bromides, the gap in r²SCAN with a U was up to 1.5 eV too narrow.", "r²SCAN+U+rVV10 can choose the wrong magnetic order, or give one to a crystal that really has none."], "caution": "Some of these results are doubtful; see the notes after them.", "values": {"refractive_index_at_long_wavelengths": 1.74, "electronic_permittivity": 3.04, "refractive_index_at_589_nm": 1.8, "abbe_number": 17, "onset_of_direct_absorption_at_1_per_μm_eV": 3.52, "onset_above_band_gap_eV": 0.18, "onset_of_direct_absorption_at_10_per_μm_eV": 3.72, "direct_absorption_at_589_nm_per_μm": 0, "efficiency_of_an_ideal_solar_cell_0.5_μm_thick_by_direct_absorption_percent": 1.4}, "structure": {"cell": {"a": 10.635}, "sites": [["Cs", "8c", 0.25, 0.25, 0.25], ["K", "4a", 0, 0, 0], ["Fe", "4b", 0.5, 0.5, 0.5], ["Cl", "24e", 0.2754, 0, 0]], "relaxed_in": "r²SCAN+U+rVV10 (U = 2.5 eV on Fe)", "starting_structure": "a calculated one from the Open Quantum Materials Database"}, "ground_state": {"method": "r²SCAN+U+rVV10", "program": "dft", "energy_above_hull_meV_per_atom": 4, "magnetic_order": "antiferromagnetic"}, "notes_on_the_results": {"notes": ["Every transition is moved up by 0.79 eV, which makes the least direct gap 3.35 eV, as in HSE06. That is also its band gap, to within 0.02 eV.", "The transition across r²SCAN+U+rVV10's least direct gap is forbidden or nearly so: its Kane energy 2|p|²/m is under 0.01 eV. The first transition at that point whose mean Kane energy is 1 eV or more lies 0.66 eV higher.", "The polarisations' onsets lie close together: their spread, from where one reaches 1 per μm to where all do, is 0.04 eV.", "Up to 10 eV, the mean ε₂, smoothed by 0.1 eV, has peaks of 3.6 at 4.1 eV, 3.8 at 5.8 eV and 4.1 at 9.1 eV.", "The order of its spins splits polarisations that the given structure makes alike, so the spread of the onsets is unsure, and the birefringence may owe something to that order."]}, "run_times": {"this_property": ["HSE06 single point with band energies (20 atoms, 16 k-points, bands at 2 k-points, spin-polarised): 32 s on 16 vCPUs (AMD EPYC).", "r²SCAN+U+rVV10 single point with independent-particle optics (20 atoms, 64 k-points, 200 bands, k·p interpolation between the k-points, spin-polarised): 39 s on 16 vCPUs (Intel Xeon).", "r²SCAN+U+rVV10 single point with independent-particle optics (20 atoms, 64 k-points, 1 k-point for the optics, 54 empty bands, spin-polarised): 20 s on 16 vCPUs (AMD EPYC).", "Together these used 24 vCPU-minutes."]}}